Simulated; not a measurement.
{"formula": "Ba3SrF8", "space_group": "I4/mmm", "property": "surface energy and band edges", "of": {"face": "(1 1 0)", "terminations": ["BaSrF4, with Ba2F4 at 2.16 Å beneath it as cut", "Ba2F4, with BaSrF4 at 2.16 Å beneath it as cut"]}, "method": {"name": "r²SCAN on a slab, with HSE06 for the band edges that are marked so", "program": "dft", "known_error": "In our tests on ten faces, ionisation energies were on average 0.4 eV off in HSE06 and 0.8 in r²SCAN, and up to 1.1 and 1.7 too low (MgO), and seven faces' affinities 0.3 and 0.4 eV off on average, and up to 0.9 and 1.2; the surface energy is untested."}, "notes": ["The band edges are the crystal's own, and leave out the face's states in the gap, which either side may hold.", "The cut breaks 11.4 Ba–F (2.67 Å) and 3.8 Sr–F (2.55 Å) bonds per nm², for the two new faces together.", "The slab's two sides differ, so its energy and stress are their means, and any pair of numbers is in the order of the terminations.", "The slab is bare and stoichiometric. A learned potential (PET-OMat) chose its cut and starting positions, from which r²SCAN relaxed it, with its middle held. A reconstruction may have been missed.", "The remaining notes are on the crystal's structure and ground state.", "The gap of a halide in r²SCAN is typically 25 to 35% too narrow, by our tests."], "caution": "Some of these results are doubtful; see the notes after them.", "values": {"mean_surface_energy_J_per_m2": 0.52, "ionisation_energy_eV": [7.35, 6.97], "electron_affinity_eV": [0.06, -0.32], "ionisation_energy_hse06_eV": [8.37, 7.99], "electron_affinity_hse06_eV": [-0.3, -0.68], "filled_surface_states_above_valence_top_eV": 0.52, "mean_tensile_surface_stress_averaged_over_directions_N_per_m": 0.3, "outer_atoms_move_out_from_slab_middle_A": [{"Sr": -0.26, "F": -0.04, "Ba": -0.08}, {"F": -0.08, "Ba": -0.12}]}, "structure": {"cell": {"a": 6.097, "c": 12.177}, "sites": [["Ba", "2a", 0, 0, 0], ["Ba", "4d", 0, 0.5, 0.25], ["Sr", "2b", 0, 0, 0.5], ["F", "16m", 0.2416, 0.2416, 0.3788]], "relaxed_in": "r²SCAN", "starting_structure": "a calculated one, made by putting other elements into a structure from the Materials Project or the Crystallography Open Database and relaxing it with the learned potential PET-OMat", "slab": {"atoms": 60, "thickness_A": 21.6, "surface_cell": {"a": 7.46, "b": 7.46, "gamma": 109.4}}}, "ground_state": {"method": "r²SCAN", "program": "dft", "energy_above_hull_meV_per_atom": 10, "magnetic_order": "none"}, "notes_on_the_results": {"notes": ["The slab's lowest empty level lies 0.6 eV below the crystal's conduction band. It isn't counted as a state of the face, since it is bound by under 0.7 eV, if at all, and so probably spreads into the vacuum.", "The gap is wider than any in our tests, so the band edges may be off by more than in those."]}, "run_times": {"this_property": ["The learned potential PET-OMat, first guess at the structure, which DFT may not use (12 atoms): 9 s on 4 vCPUs (AMD EPYC).", "The learned potential PET-OMat, screening and relaxations of candidate slabs, 3 runs (at most 128 atoms): from 50 s (1 face) to 9.1 min (12 faces) on 16 vCPUs, summing to 11 min.", "r²SCAN relaxation in a fixed cell, 6 runs (cell with vacuum): from 18 s (36 atoms, 6 k-points, 4 steps) to 39 s (60 atoms, 9 k-points, 6 steps) on 16 vCPUs (AMD EPYC), summing to 2.8 min.", "r²SCAN single point, 6 runs (cell with vacuum): from 17 s (36 atoms, 9 k-points) to 66 s (96 atoms, 8 k-points) on 16 vCPUs (AMD EPYC), summing to 2.9 min.", "r²SCAN single point, 7 runs: from 8 s (12 atoms, 54 k-points) to 41 s (36 atoms, 9 k-points, cell with vacuum) on 4 vCPUs (AMD EPYC), summing to 2.7 min.", "r²SCAN single point with band energies, 3 runs (cell with vacuum): from 40 s (60 atoms, 9 k-points, bands at 13 k-points) to 2.1 min (96 atoms, 8 k-points, bands at 14 k-points) on 16 vCPUs (AMD EPYC), summing to 3.8 min.", "r²SCAN single point with band energies, 2 runs (12 atoms, bands at 1 k-point): 5 s (3×3×3 k-mesh) and 6 s (32 k-points) on 4 vCPUs (AMD EPYC).", "HSE06 single point with band energies (12 atoms, 3×3×3 k-mesh, bands at 4 k-points): 9 s on 16 vCPUs (AMD EPYC).", "HSE06 single point, 3 runs (cell with vacuum): from 24 s (36 atoms, 4 k-points) to 49 s (60 atoms, 2 k-points) on 16 vCPUs (AMD EPYC), summing to 2.0 min.", "Together these used 6.2 vCPU-hours.", "These runs were for 3 cuts of its faces together."]}}